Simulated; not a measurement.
{"formula": "K3Tl3CdI8", "space_group": "R-3m", "property": "orbital make-up of the electronic states", "method": {"name": "r²SCAN+rVV10, with Löwdin's projections of the states", "program": "our DFT code", "known_error": "In our tests on 61 crystals, our DFT code and VASP agreed within 0.05 eV on a centre and 1 point on a share nine times in ten, but another choice of orbitals often changes a share by 10 to 60% of itself, and typically moves a centre by 0.1 eV, or by 0.3 for an early metal's d and 0.7 for a metal's p."}, "notes": ["Our DFT code projects the states on free atoms' orbitals, made orthogonal by Löwdin's method, and our own script averages over energy, so counts and shares are approximate.", "A shell's centre is the mean energy of the middle 80% of its filled states, over all its element's atoms, and its marks are the means around their 10% and 90% points. Its count includes its share of the bonds, so a formally empty shell has one too.", "In our tests against measurement (in arXiv:1505.05245 and arXiv:2007.11150), r²SCAN put the d states of Zn and Cd 1.6 to 3.2 eV too high.", "Energies are from the valence-band top, and states are counted down to −17 eV. A shell may have gaps between its marks, so its centre is a mean and needn't be a level. Weight in a distant band can pull a mark far out, and the centre too.", "The shares of the highest filled and the lowest empty state are means over any states that are degenerate with them. Those within 0.3 eV can differ, since a flatter band nearby can outweigh that state.", "These states are calculated without spin–orbit coupling, which would split I 5p and Tl 6p.", "The remaining notes are on the crystal's structure and ground state.", "Without spin–orbit coupling, the gap in r²SCAN+rVV10 of a halide of Tl or Pb is typically about 10% too narrow.", "With spin–orbit coupling a gap in r²SCAN+rVV10 is usually too narrow, so it needn't be nearer the real one than the gap without."], "caution": "Some of these results are doubtful; see the notes after them.", "values": {"filled_shells": {"K 3p": {"electrons_per_atom": 6.0, "centre_eV": -12.98, "lower_mark_eV": -13.0, "upper_mark_eV": -12.9}, "Tl 6s": {"electrons_per_atom": 2.0, "centre_eV": -3.84, "lower_mark_eV": -4.6, "upper_mark_eV": -0.3}, "Tl 6p": {"electrons_per_atom": 0.9, "centre_eV": null, "lower_mark_eV": null, "upper_mark_eV": -1.1}, "Cd 4d": {"electrons_per_atom": 10.0, "centre_eV": -7.85, "lower_mark_eV": -7.9, "upper_mark_eV": -7.8}, "I 5p": {"electrons_per_atom": 5.5, "centre_eV": -1.35, "lower_mark_eV": -2.7, "upper_mark_eV": -0.6}}, "shares_within_0.3_eV_of_the_valence_band_top_percent": {"I 5p": 77, "Tl 6s": 21, "the rest": 1}, "shares_within_0.3_eV_of_the_conduction_band_bottom_percent": {"I 5p": 30, "Tl 6p": 1, "the rest": 69}, "shares_of_the_highest_filled_state_percent": {"I 5p": 78, "Tl 6s": 21, "the rest": 1}, "shares_of_the_lowest_empty_state_percent": {"I 5p": 28, "the rest": 71}}, "structure": {"cell": {"a": 9.791, "c": 24.044}, "sites": [["K", "9d", 0.5, 0, 0.5], ["Tl", "9e", 0.5, 0, 0], ["Cd", "3b", 0, 0, 0.5], ["I", "6c", 0, 0, 0.2493], ["I", "18h", 0.1462, 0.8538, 0.5731]], "relaxed_in": "r²SCAN+rVV10", "starting_structure": "a calculated one from the Alexandria database"}, "ground_state": {"method": "r²SCAN+rVV10", "program": "our DFT code", "energy_above_hull_meV_per_atom": 44, "magnetic_order": "none"}, "notes_on_the_results": {"notes": ["Part of Tl 6p lies far down, among the s bands, which pull its lower mark down to −11.6 eV, and can pull its centre too, which comes out at −3.24 eV, so neither is given as a value.", "The highest energy at which K 3p holds most of the states is −12.93 eV, and the next band begins 0.95 eV above that.", "The rest of the states lies in shells that aren't named, such as most elements' outer s, or in no orbital, as between the atoms. At the conduction-band bottom it is so large that the named shells are a poor description. Most metals' empty p shells aren't projected on, so their neighbours' counts and shares take in part of that weight."]}, "run_times": {"this_property": ["Our DFT code, r²SCAN+rVV10 single point with density of states (15 atoms, 4×4×4 k-mesh, 7×7×7 k-mesh for the density of states): 69 s on 16 vCPUs (Intel Xeon)."]}}